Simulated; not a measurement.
{"formula": "BeAs2", "space_group": "C2/c", "property": "point defect", "of": {"defect": "Sn on As's site", "site": ["As", "8f", 0.2381, 0.3122, 0.2504]}, "method": {"name": "DD-RSH-CAM supercell at one k-point, with the atoms held where r²SCAN left them after a search in PBEsol, and corrected for its size", "program": "VASP 6.6.1, with our DFT code for the band gap and the permittivities, and pydefect 0.10.1 for the correction", "known_error": "Four deep acceptors' levels were 0.4 to 1.2 eV deeper than measured."}, "notes": ["Charges from +1 to −1 were calculated, in a supercell of 48 atoms whose images lie 9.9 Å apart. There, at one mean-value k-point, away from Γ, VASP relaxed ten defect structures with PBEsol, and then, with r²SCAN, the best at each charge that the defect held. A relaxation stops, often at its first step in the second functional, once it is predicted to gain under 4 meV more in the first or 8 meV in the second, and that gain is counted. One that runs out of steps may have up to 50 meV left. The size correction (after Kumagai and Oba) uses a static permittivity of 11.5 to 12.0 by axis. Of three sites it is on the one that is lowest at a charge of −1, by 0.11 and 0.45 eV in PBEsol. Its other charges were started only there, and on another site its levels may differ. Of the five sites that As has, only three were calculated.", "Only the nearest neighbours are listed, so longer bonds may be left out."], "caution": "Some of these results are doubtful; see the notes after them.", "structure": {"cell": {"a": 10.694, "b": 10.692, "c": 8.369, "beta": 108.61}, "sites": [["Be", "8f", 0.0826, 0.1862, 0.0755], ["Be", "8f", 0.17, 0.4389, 0.4242], ["As", "4e", 0, 0.0746, 0.25], ["As", "4e", 0, 0.5503, 0.25], ["As", "8f", 0.0798, 0.3125, 0.5705], ["As", "8f", 0.1691, 0.0627, 0.9273], ["As", "8f", 0.2381, 0.3122, 0.2504]], "relaxed_in": "r²SCAN", "starting_structure": "a guess, made by putting other elements into another crystal's structure, and relaxing or resizing it with learned potentials"}, "values": {"host_band_gap_eV": 1.0, "stable_charges": [0, -1], "transition_levels": [{"charges": "0/-1", "above_valence_band_eV": null, "below_conduction_band_eV": null}]}, "ground_state": {"method": "r²SCAN", "program": "our DFT code", "energy_above_hull_meV_per_atom": 0, "magnetic_order": "none"}, "notes_on_the_results": {"notes": ["VASP then ran DD-RSH-CAM on two of the defect's structures and on the perfect cell, with the atoms held. Those are the states that were stable in r²SCAN or might become so, and the hybrid hasn't tested any other charge. The valence-band top is the perfect cell's highest level, moved by r²SCAN's step from its k-point to the true top, and the gap of 1.0 eV is DD-RSH-CAM's by our DFT code. DD-RSH-CAM's share of exact exchange falls from 100% at short range to 9% at long range, which is the inverse of the crystal's electronic permittivity, and is half way between at 0.4 Å.", "A carrier is widely spread in the hybrid. In so small a cell its exchange with itself and the size correction then make its level too deep, so that isn't settled. In our tests such acceptors came out 0.15 to 0.35 eV deeper than measured.", "As the Fermi level rises through the gap, the defect's charge goes from 0 to −1. (0/−1) isn't settled, and came out 0.24 eV above the valence-band top and 0.76 eV below the conduction-band bottom. No positive state was found to be stable in the gap.", "Counting from the valence-band top, the study from r²SCAN's energies, in HSE06's gap of 1.0 eV, has (0/−1) shallow, about 0.029 eV from the valence-band top by a hydrogen-like model.", "At a charge of −1, it has 2 Be at 2.41 Å and 2 As at 2.59 Å, where As had 2 Be at 2.27 Å and 2 As at 2.44 Å. At a charge of 0, with one unpaired electron and 32% of the atoms' spin on one Sn and one Be, it has 2 Be at 2.40 to 2.48 Å and 2 As at 2.59 Å, where As had 2 Be at 2.27 Å and 2 As at 2.44 Å.", "At a charge of 0 a carrier has a wide orbital, which in so small a cell gains up to 0.17 eV too much by exchange with itself, so it may be bound that much less.", "The remaining notes are on the crystal's structure and ground state.", "At its size, the gap in r²SCAN is typically 20 to 40% too narrow, by our tests, and can be under half the real one."]}, "run_times": {"this_property": ["Our DFT code, r²SCAN DFPT permittivity and Born charges with their ground state (24 atoms, 100 k-points, further k-points of its own for the field's response): 4.5 min on 16 vCPUs (AMD EPYC).", "Our DFT code, RPA@r²SCAN dielectric matrix at one q-point with its ground state (24 atoms, 1 k-point, 1,892 empty bands, 150 eV screening cutoff): 43 s on 16 vCPUs (AMD EPYC).", "Our DFT code, DD-RSH-CAM single point (24 atoms, 45 k-points): 3.5 min on 32 vCPUs (AMD EPYC).", "Our DFT code, DD-RSH-CAM's screened stand-in single point with band energies, 2 runs (24 atoms, 45 k-points): 3.8 min (bands at 1 k-point) and 4.5 min (bands at 2 k-points) on 32 vCPUs (AMD EPYC).", "Our DFT code, r²SCAN single point (24 atoms, 18 k-points): 17 s on 4 vCPUs (AMD EPYC).", "Our DFT code, HSE06 single point with band energies, 2 runs (24 atoms, 45 k-points): 4.1 min (bands at 2 k-points) and 4.5 min (bands at 1 k-point) on 32 vCPUs (AMD EPYC).", "Our DFT code, r²SCAN single point with band energies (24 atoms, 45 k-points, bands at 4 k-points): 12 s on 16 vCPUs (AMD EPYC).", "Our DFT code, r²SCAN DFPT Γ-point phonons, permittivity and Born charges with their ground state (24 atoms, 100 k-points, further k-points of its own for the field's response): 5.8 min on 16 vCPUs (AMD EPYC).", "pydefect, finite-size charge corrections, 10 runs: 2 s each on 4 vCPUs, summing to 20 s.", "Its runs, timed or not, include those on the perfect crystal, and the semilocal search for the defect's structures."]}}